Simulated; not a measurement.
{"formula": "ScHfPt4Ge2", "space_group": "Amm2", "property": "Bader charges", "method": {"name": "r²SCAN, with Bader's analysis of the density", "program": "our DFT code", "known_error": "In our tests on over 100 crystals, our DFT code's and VASP's mean charges of an element differed by 0.01 e in the median, and by about 0.3 e at most, in perchlorates, where our DFT code's match a calculation with all the electrons."}, "notes": ["A Bader charge is not an oxidation state: in a salt it's usually smaller, and in an alloy it also counts how the atoms share the space.", "Our own script averages the atoms' charges, and gives any maximum of the density on a bond between two like atoms of a non-metal or metalloid to those atoms.", "Electrons between the atoms, as in an electride, count as an atom's unless the density has a maximum there.", "The values leave out spin–orbit coupling."], "values": {"mean_charges_e": {"Sc": 1.71, "Hf": 1.93, "Pt": -1.03, "Ge": 0.24}, "mean_basin_volumes_Å3": {"Sc": 10.4, "Hf": 13.0, "Pt": 20.7, "Ge": 13.4}}, "structure": {"cell": {"a": 7.029, "b": 3.756, "c": 10.093}, "sites": [["Sc", "2a", 0, 0, 0], ["Hf", "2b", 0.5, 0, 0.0887], ["Pt", "4c", 0.202, 0, 0.676], ["Pt", "4c", 0.3007, 0, 0.4135], ["Ge", "2a", 0, 0, 0.2822], ["Ge", "2b", 0.5, 0, 0.8077]], "relaxed_in": "r²SCAN", "starting_structure": "a calculated one from the Open Quantum Materials Database"}, "ground_state": {"method": "r²SCAN", "program": "our DFT code", "energy_above_hull_meV_per_atom": 49, "magnetic_order": "none"}, "run_times": {"this_property": ["Our DFT code, r²SCAN single point with Bader charges (8 atoms, 750 k-points): 77 s on 4 vCPUs (AMD EPYC)."]}}